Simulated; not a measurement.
{"formula": "Zr5CBi3", "space_group": "P6_3/mcm", "property": "plasma frequency and Fermi velocity", "method": {"name": "r²SCAN", "program": "The DFT code and BoltzTraP2 26.3.1", "known_error": "In our tests on 28 metals, its plasma frequencies missed the measured ones by 13% in the median and were mostly too high, most of all in the magnets Fe and FeSn, at 1.7 and 2.6 times the measured."}, "notes": ["BoltzTraP2 interpolated the bands from 324 irreducible k-points. The sums over the Fermi surface are at 300 K, without spin–orbit coupling. The plasma frequency is Drude's, unscreened. All electrons are taken to have one mean free path λ, which isn't calculated. Correlations that make electrons heavier are left out."], "structure": {"cell": {"a": 8.609, "c": 5.949}, "sites": [["Zr", "4d", "1/3", "2/3", 0], ["Zr", "6g", 0.213, 0, 0.25], ["C", "2b", 0, 0, 0], ["Bi", "6g", 0.5966, 0, 0.25]], "relaxed_in": "r²SCAN", "starting_structure": "a calculated one from the Alexandria database"}, "values": {"plasma_frequency_eV": 2.32, "rms_fermi_velocity_1e5_m_per_s": 2.57, "resistivity_times_mean_free_path_1e-16_ohm_m2": 26.2, "lowest_plasma_frequency_eV": 1.69, "highest_plasma_frequency_eV": 3.23, "resistivity_times_mean_free_path_along_best_axis_1e-16_ohm_m2": 15.2, "resistivity_times_mean_free_path_along_worst_axis_1e-16_ohm_m2": 41.0}, "ground_state": {"method": "r²SCAN", "program": "dft", "energy_above_hull_meV_per_atom": 28, "magnetic_order": "none"}, "notes_on_the_results": {"notes": ["The plasma frequency is 1.69 eV in the ab plane and 3.23 along c, with a root mean square of 2.32. On their own k-mesh, these sums have 0.66 states per eV and atom at the Fermi level.", "The resistivity times λ is 41.0 × 10⁻¹⁶ Ω m² in the ab plane and 15.2 along c, with a harmonic mean of 26.2."]}, "run_times": {"this_property": ["r²SCAN single point with band energies, 7 runs (18 atoms, 175 k-points): from 11 s (bands at 35 k-points) to 1.7 min (bands at 320 k-points) on 16 vCPUs, summing to 5.5 min.", "BoltzTraP2, band interpolation and Boltzmann transport, 4 runs (18 atoms): from 3 s (8 bands, 35 irreducible k-points) to 4 s (8 bands, 324 irreducible k-points) on 4 vCPUs (AMD EPYC), summing to 13 s.", "Together these used 88 vCPU-minutes."]}}